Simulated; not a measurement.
{"step": "Co(tmeda)Cl2* + SiI3* → Co(tmeda)Cl* + SiClI3*", "abbreviations": {"tmeda": "tetramethylethylenediamine, C6H16N2"}, "face": "CoSi₂(110)", "about": "Part of a network of reactions for the thermal atomic layer deposition of CoSi2 on itself. The slab was cut from the crystal at rev-vdW-DF2's lattice (a = 5.349 Å), and is 7.6 Å thick, with its lowest 60% of atoms held and Co and Si outermost. In rev-vdW-DF2 its surface energy is 16% above that of the lowest face that was tried, (111), at chemical potentials midway between those of the film's equilibria with its two neighbouring solids. In rev-vdW-DF2's tests of this slab with Cl, CO and an adatom, a finer k-mesh than the energies' moved an energy of adsorption by up to 0.03 eV (1.8%), a wider cell (where the site was the same) by 0.02 eV (1.3%), and more held layers by 0.03 eV (1.8%), where the percentages are of those energies' mean size.", "method": "Plane-wave PAW DFT in our DFT code. rev-vdW-DF2 made the structures and vibrations, from starts that learned potentials proposed, and r²SCAN+rVV10, optB88-vdW and RPBE are single points on those structures. optB88-vdW is close kin to rev-vdW-DF2, so their agreement shows little, and RPBE has no dispersion, so it binds large fragments too weakly. A star marks what is adsorbed. Each fragment is alone in its cell on a clean face, where a film that grows is crowded and rough. Energies are electronic, with no zero-point energy unless they say so. The slab is Co40Si80, with its lowest 72 atoms held, in a cell of 1.62 nm² by 27.5 Å, with a dipole correction. Its k-mesh is 2×2 shifted for structures and 2×2 shifted for energies, which are extrapolated from a Gaussian smearing of 0.2 eV. Each energy had a search for lower electronic states. rev-vdW-DF2's also tested for a magnet, and the other methods have spin only where it found one. Wavenumbers are with the slab held still, so by the reduced mass the stretch of a bond to one of its atoms is too low, by up to about half where that atom is much the lighter. Reactants and products are each at their lowest found, and apart, from runs that aren't among those timed here. For a metal complex that any cycle doses, a whole silane, H2, O2, O3 and N2O, that is only among the forms in which it lands from the gas. Atoms count as bonded within 1.22 times the sum of their covalent radii plus 0.1 Å, and hollows of different stacking aren't told apart.", "search": "The learned potential PET-MAD began 18 scans and 40 guesses with the bonds half made, and refined the lowest, which it also tried at 24 other places. Another learned potential climbed from 32 copies of the lowest tops. DFT tried 4 of the lowest paths, and a lower one may exist. Moves between sites and conformers are taken to be faster than the step. One calculator jumped between all these structures, which is the likely cause of any warning on its trajectory's energy.", "known_errors": ["Against 15 barriers of small molecules on Ru, Rh, Ir and NiAl, derived from measurements (three are those of functionals that match molecular beams, one of them RPBE), the mean absolute error was 0.41 eV (46% of the mean size) in rev-vdW-DF2, 0.50 (55%) in r²SCAN+rVV10, 0.35 (39%) in optB88-vdW and 0.16 (18%) in RPBE. On average rev-vdW-DF2 put the 7 from the gas 0.56 eV (77%) too low, the 5 splittings on the surface 0.29 eV (31%) too low and the 3 recombinations 0.28 eV (22%) too high. In rev-vdW-DF2, 29 differences between them of over 0.2 eV (0.87 on average) were 58% off, and 86% had the right sign. So rev-vdW-DF2 missed our pass mark (0.2 eV and 25%, with differences under 50% off and 85% right in sign). RPBE met it. Trends between faces are barely tested. No measured case had a halogen, a precursor or a large ligand, or was on Mo or a silicide.", "In all 26 whole reactions that were checked against tabulated enthalpies (of metal halides, carbonyls and RuO₄), all four methods put the way from the gaseous precursor to the film too far uphill, by a mean 1.6 to 1.9 eV a molecule (47% to 57% of the mean size). Their spread doesn't show this error, and how it's shared among the steps is unknown.", "A random 162 steps were searched again on PET-MAD alone, about three times as hard and from another seed. In rev-vdW-DF2 its top was over 0.1 eV lower (about 14% of a typical barrier) in 24, and that much higher in 11. Only 10 of the lower ones were converged saddles that lead to the products, and those were at most 0.5 eV lower.", "As a test of the program alone, VASP made r²SCAN+rVV10 single points on the same structures for 1099 steps of smaller fragments without spin. Its barriers differed from our DFT code's by a mean 0.004 eV (0.6% of their mean size), and by at most 0.03."], "outcome": "On the lowest proposed path DFT couldn't converge this step's saddle, so the barrier is only an estimate, which may be too high or too low. The top is no stationary point: DFT relaxed it with its reacting coordinates held where PET-MAD's path was highest, and with springs on any other bond within the adsorbate that was about to part. ", "reaction_energy_eV": {"rev-vdW-DF2": 0.47, "r²SCAN+rVV10": 0.55, "optB88-vdW": 0.45, "RPBE": 0.11, "range": "0.44 eV, 111% of their mean size (0.10 eV without RPBE)", "signs": "agree"}, "in_rev-vdW-DF2": {"apart": {"Co(tmeda)Cl2*": "Co to 2 Si; Cl to 1 Co (×2)", "SiI3*": "I to 1 Co; Si to 1 Co and 1 Si; I to 1 Si", "Co(tmeda)Cl*": "Co to 2 Co and 2 Si; Cl to 1 Co", "SiClI3*": "I to 1 Co (×2)"}, "at_the_top": {"bonds_to_the_slab_Å": {"Co1–Si(s)": [2.28, 2.47], "Cl26–Co(s)": [2.26], "Cl27–Co(s)": [2.33], "Cl27–Si(s)": [2.56], "I28–Si(s)": [3.11], "Si29–Si(s)": [2.43], "I30–Co(s)": [2.68]}, "own_bonds_Å": {"Co1–N6": 2.17, "C2–N6": 1.48, "N6–C7": 1.48, "N6–C11": 1.49, "C11–C14": 1.51, "Co1–N17": 2.21, "C14–N17": 1.49, "N17–C18": 1.48, "N17–C22": 1.48, "Co1–Cl27": 2.52, "I28–Si29": 2.64, "Si29–I30": 2.62, "Si29–I31": 2.53}, "bader_charge_e": -0.77, "bader_charges_e": {"Co1": 0.48, "C2": 0.28, "N6": -0.94, "C7": 0.29, "C11": 0.3, "C14": 0.3, "N17": -0.94, "C18": 0.28, "C22": 0.3, "Cl26": -0.58, "Cl27": -0.57, "I28": -0.33, "Si29": 0.75, "I30": -0.28, "I31": -0.4}, "work_function_eV": {"clean": 5.1, "with_it": 4.04}, "d_band_centre_of_the_bonded_atoms_when_clean_eV": -1.15, "moment_of_the_cell_μB": 1.82, "largest_move_of_a_slab_atom_Å": 0.3, "wavenumbers_cm-1": "63i 20 22 36 44 48 51 59 66 70 74 77 83 91 104 112 115 120 134 150 189 201 207 215 230 235 238 251 261 265 276 286 313 327 328 378 398 442 447 464 491 579 758 786 918 941 981 990 1001 1028 1047 1080 1086 1105 1145 1169 1190 1221 1224 1266 1270 1335 1368 1385 1389 1410 1417 1421 1424 1429 1431 1439 1441 1446 1450 1454 1458 2878 2886 2889 2894 2900 2908 2955 2970 2981 2993 3001 3005 3049 3052 3053 3071", "structure_Å": "Co1 0.00 0.00 1.98; C2 -0.89 -2.41 3.65; H3 -0.94 -2.94 2.68; H4 -0.70 -3.14 4.45; H5 -1.86 -1.93 3.81; N6 0.20 -1.42 3.60; C7 1.47 -2.17 3.56; H8 2.31 -1.48 3.49; H9 1.58 -2.80 4.47; H10 1.47 -2.83 2.68; C11 0.19 -0.58 4.83; H12 1.21 -0.21 4.98; H13 -0.05 -1.21 5.71; C14 -0.79 0.57 4.72; H15 -0.81 1.14 5.66; H16 -1.80 0.19 4.53; N17 -0.42 1.45 3.58; C18 -1.54 2.39 3.33; H19 -2.44 1.83 3.05; H20 -1.27 3.06 2.50; H21 -1.74 3.00 4.23; C22 0.75 2.28 3.94; H23 0.50 2.93 4.80; H24 1.62 1.67 4.19; H25 1.02 2.92 3.08; Cl26 -3.07 -0.43 2.29; Cl27 2.44 0.60 1.90; I28 -8.44 -3.05 2.57; Si29 -6.26 -1.60 2.19; I30 -4.80 -3.73 2.69; I31 -6.45 0.01 4.13; Si(s) -1.03 0.25 -0.05; Si(s) 0.91 -1.38 0.14; Co(s) -3.25 -0.58 0.04; Co(s) 3.19 -0.49 -0.01; Si(s) 3.45 1.88 -0.08; Si(s) -9.96 -2.77 -0.13; Si(s) -5.39 -1.39 -0.07; Co(s) -5.31 -3.73 0.06"}}, "notes": ["SiClI3* is taken as it lands from the gas, with no full bond from its Si to the slab. A form with one may be much lower, and may be the one in which it lands on another face.", "Whatever has over nine atoms other than H is in a wider cell than the rest. Each energy is taken against its own cell's clean slab.", "Another path has a saddle in rev-vdW-DF2, at +0.50 eV from this top.", "In r²SCAN+rVV10 the top lies below the reactants or the products, so the barrier is only the rise to the higher of those."], "run_times": ["a search for a fragment's poses with the learned potential PET-MAD (147 atoms): 3,874 s on 16 vCPUs (Intel Xeon).", "a search for a step's saddles with the learned potential PET-MAD (151 atoms): 3,994 s on 16 vCPUs (AMD EPYC).", "rev-vdW-DF2 search for a saddle and its ends in our DFT code, with the learned potential PET-MAD choosing the steps, 2 runs (151 atoms): 2,724 to 8,301 s each on 16 vCPUs (AMD EPYC, Intel Xeon).", "rev-vdW-DF2 relaxation of a slab in our DFT code (120 atoms): 55 s on 16 vCPUs (AMD EPYC).", "rev-vdW-DF2 single point on a slab in our DFT code, with a search for lower electronic states, 3 runs (120 to 151 atoms): 70 to 1,536 s each on 16 vCPUs (AMD EPYC, Intel Xeon).", "r²SCAN+rVV10 single point on a slab in our DFT code, with a search for lower electronic states, 2 runs (120 to 151 atoms): 239 to 567 s each on 16 vCPUs (AMD EPYC).", "optB88-vdW single point on a slab in our DFT code, with a search for lower electronic states, 2 runs (120 to 151 atoms): 33 to 588 s each on 16 vCPUs (AMD EPYC, Intel Xeon).", "RPBE single point on a slab in our DFT code, with a search for lower electronic states, 2 runs (120 to 151 atoms): 49 to 422 s each on 16 vCPUs (AMD EPYC).", "searches for saddles and their ends with a learned potential, and not DFT (151 atoms): 29 s on one shared H100.", "rev-vdW-DF2 force constants of an adsorbate by finite differences in our DFT code, 6 runs (151 atoms): 1,536 to 10,171 s each on 16 vCPUs (AMD EPYC, Intel Xeon)."]}